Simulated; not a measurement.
{"formula": "Rb3PdH5", "space_group": "P4/mbm", "property": "relaxed structure and formation energy", "method": {"name": "r²SCAN", "program": "dft", "known_error": "On compounds other than oxides and halides in our tests, it missed measured formation enthalpies by 0.06 eV per atom and volumes by 1.6% on average. Its competing phases and elements may have used one too. Put on one zero, their energies agreed within 0.13 meV per atom in nine of ten, but about one magnetic run in fifty ended in another state."}, "notes": ["A learned potential took the relaxation's first steps, and DFT finished it. No distortion of lower symmetry was looked for, except any that an order of spins or orbitals brings, so the crystal may be unstable against one.", "The hull is built from a list of measured and predicted phases of these elements, in the same method. Most of those were relaxed by a learned potential and then loosely by DFT, which in a few left the potential's cell as it was.", "In our tests the cohesive energies of 22 transition metals missed by 0.4 eV per atom on average, and a compound carries its elements' errors in proportion.", "The formation energy leaves out zero-point energy, which matters with so much hydrogen.", "A label such as Rb1 counts that element's sites, in the structure's order.", "The formation energy is relative to bcc Rb, fcc Pd (ferromagnetic in r²SCAN, unlike the real metal; the moments lower it by about 10 meV per atom) and H₂ molecules.", "Our list of phases has no other structure of this formula, so none was compared.", "The gap in r²SCAN is typically 20 to 30% too narrow, by our tests."], "values": {"formation_energy_eV_per_atom": -0.326, "energy_above_hull_meV_per_atom": 0, "cohesive_energy_eV_per_atom": 2.33, "band_gap_eV": 3.07, "gap_is_direct": true, "least_direct_gap_eV": 3.07, "density_g_per_cm3": 3.4, "volume_Å3_per_atom": 19.98, "magnetic_order": "none", "dimensions_of_bonding": 3, "is_polar": false, "nearest_neighbours_Å": {"Pd–H": 1.65, "Rb–H": 2.83}, "neighbours": {"Rb1": "10 H (2 at 3.01 and 8 at 3.35 Å)", "Rb2": "8 H (2 at 2.83, 2 at 2.94 and 4 at 2.98 Å)", "Pd": "4 H at 1.65 Å [PdH₄ square]", "H1": "6 Rb (4 at 2.83 and 2 at 3.01 Å)", "H2": "1 Pd at 1.65 Å and 5 Rb (1 at 2.94, 2 at 2.98 and 2 at 3.35 Å)"}, "shortest_distances_of_other_pairs_Å": {"Rb–Pd": 3.62, "Rb–Rb": 4.0}, "lowest_mixture_of_other_formulas": [{"formula": "Rb2PdH4", "space_group": "P4_2/mnm", "share_of_atoms": 0.778, "formation_energy_eV_per_atom": -0.344, "structure_is_from": "the Materials Project"}, {"formula": "RbH", "space_group": "Fm-3m", "share_of_atoms": 0.222, "formation_energy_eV_per_atom": -0.257, "structure_is_from": "the Materials Project"}], "energy_above_that_mixture_meV_per_atom": -1}, "measured": ["Measured at an unlisted temperature: a = 7.800 Å and c = 5.987 Å (Bronger and Auffermann, Journal of Alloys and Compounds 179, 235, 1992; COD 1539878). That crystal had deuterium in place of hydrogen. The relaxed volume is 1.3% smaller. In the measured cell, the relaxed fractional coordinates put every atom within 0.06 Å of its measured place.", "Measured: volume 20.24 Å³/atom (diffraction)."], "structure": {"cell": {"a": 7.727, "c": 6.024}, "sites": [["Rb", "2a", 0, 0, 0], ["Rb", "4h", 0.1841, 0.6841, 0.5], ["Pd", "2d", 0, 0.5, 0], ["H", "2b", 0, 0, 0.5], ["H", "8k", 0.3922, 0.8922, 0.1911]], "relaxed_in": "r²SCAN", "before_relaxation": {"source": "a measured one, of the deuterated compound, from the Crystallography Open Database", "space_group": "P4/mbm", "cell": {"a": 7.8, "c": 5.987}, "sites": [["Rb", "2a", 0, 0, 0], ["Rb", "4h", 0.184, 0.684, 0.5], ["Pd", "2d", 0, 0.5, 0], ["H", "2b", 0, 0, 0.5], ["H", "8k", 0.3921, 0.8921, 0.181]]}}, "notes_on_the_results": {"notes": ["The relaxed crystal is itself among the listed phases, one from the Materials Project, and the Materials Project or the COD lists a sample in its space group.", "No moments survive from a start with parallel spins.", "The band gap is direct, at Z."]}, "run_times": {"relaxation_and_ground_state": ["r²SCAN single point, 2 runs (18 atoms): 10 s (36 k-points, spin-polarised) and 16 s (108 k-points) on 4 vCPUs (AMD EPYC).", "r²SCAN relaxation (18 atoms, 36 k-points, 4 steps): 12 s on 4 vCPUs (AMD EPYC).", "r²SCAN single point with band energies (18 atoms, 36 k-points, bands at 36 k-points): 7 s on 16 vCPUs (AMD EPYC).", "r²SCAN single point with band energies (18 atoms, 36 k-points, bands at 3 k-points): 9 s on 4 vCPUs (AMD EPYC).", "Together these used 5.0 vCPU-minutes."]}}